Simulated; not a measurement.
{"formula": "Sc3Am(BO3)4", "space_group": "C2", "property": "magnetic ordering temperature, exchange couplings and magnons", "method": {"name": "r²SCAN fit to collinear orders' energies, with a classical Monte Carlo", "program": "The DFT code and UppASD 6.0.2", "known_error": "Our tests had too few crystals with such spins to give its error."}, "notes": ["These values belong to the calculated collinear order, which may well not be the real one, and another order would have others.", "The couplings are from the energies of collinear orders, with the relaxed crystal held. 10 runs were made, in cells of up to 40 atoms. The k-meshes have 40 to 60 points.", "The Curie–Weiss temperature is much rougher than an ordering temperature, and can have the wrong sign where couplings compete.", "With the same couplings, quantum spins S would have mean-field and Curie–Weiss temperatures (S + 1)/S times as large as these classical ones.", "The remaining notes are on the crystal's structure and ground state.", "Nearly all the compounds of Am from which the hull is built are copies of like elements' compounds, so a missing competing phase is likelier than usual.", "A partly filled 5f shell has several states in r²SCAN, and a calculation can end in one that is up to 0.1 eV per atom above the lowest, with another gap and another ranking of the magnetic orders. An order of the 5f electrons can distort a crystal far more here than it really does: in our tests it strained a cubic one by 3.5%. In our tests against measurement, r²SCAN bound trivalent americium too weakly, by about 0.8 eV for each Am atom, and tetravalent by 0.4. So it can make americium divalent where it really isn't.", "The ground state's moments on americium are the spins alone, without the orbital moments that spin–orbit coupling brings. In trivalent americium, the usual kind, the orbital moment cancels the spin, so americium may really have no moment.", "r²SCAN puts the filled 5f levels of americium too high and the empty ones too low, so the real gap may be much wider than r²SCAN's, as it was by 1.5 to 2 eV in our tests of three dioxides.", "With spin–orbit coupling a gap in r²SCAN is usually too narrow, so it needn't be nearer the real one than the gap without.", "r²SCAN can choose the wrong magnetic order, or give one to a crystal that really has none."], "caution": "The crystal's structure or ground state is in some doubt; see the notes after the results.", "values": {"curie_temperature_K": null}, "structure": {"cell": {"a": 7.91, "b": 9.634, "c": 6.258, "beta": 113.24}, "sites": [["Sc", "2a", 0, 0, 0], ["Sc", "4c", 0.2213, 0.3274, 0.5334], ["Am", "2a", 0, 0.5819, 0], ["B", "2b", 0, 0.0487, 0.5], ["B", "2b", 0, 0.6007, 0.5], ["B", "4c", 0.225, 0.2787, 0.0499], ["O", "2b", 0, 0.1916, 0.5], ["O", "2b", 0, 0.4585, 0.5], ["O", "4c", 0.0694, 0.9782, 0.3611], ["O", "4c", 0.0912, 0.6679, 0.3852], ["O", "4c", 0.1719, 0.3647, 0.1862], ["O", "4c", 0.1926, 0.8309, 0.0913], ["O", "4c", 0.213, 0.1359, 0.0518]], "relaxed_in": "r²SCAN", "starting_structure": "a guess, made by putting other elements into another crystal's structure, with its cell estimated from like compounds, by learned potentials and a fit to DFT's volumes"}, "ground_state": {"method": "r²SCAN", "program": "dft", "energy_above_hull_meV_per_atom": 6, "magnetic_order": "ferromagnetic", "kind_of_order_is_decided_in_this_method": false}, "notes_on_the_results": {"notes": ["Because of the f moments of Am, none of the figures below is given as a value.", "They are fitted to E = −Σ J e·e over pairs of unit vectors, so a positive J favours parallel spins. There are 5 couplings, out to 7.9 Å, which take in those of longer bonds. They have as many terms as there are energies, so nothing tests the fit. The spins are Am 6.0 μB, by the orders' net moments. Spin–orbit coupling is left out, and the functional describes the f moments of Am badly, so what follows may be far from the truth.", "The chief couplings in meV, each with the first atom's number of such neighbours: Am–Am +0.22 (4 at 6.23 Å), +0.12 (2 at 6.26 Å), +0.02 (4 at 7.65 Å), +0.01 (2 at 7.91 Å), 0.00 (2 at 7.91 Å).", "All of one atom's couplings add up to: Am +1.23 meV.", "In the model this order is stable against every small turn, so no spiral, canting or other order lies lower.", "In a classical Monte Carlo (UppASD) it orders at 3.5 K, against 4.8 K in mean field. The Curie–Weiss temperature is +4.8 K for these classical spins.", "Magnons, by UppASD's linear spin-wave theory without anisotropy: their band is 0.75 meV wide, and the stiffness D of ħω = Dq² is 2.6 meV Å², the geometric mean of three principal values that run from 1.5 to 3.8. That is an exchange stiffness A of 0.03 pJ/m.", "The remaining notes are on the crystal's structure and ground state.", "The crystal's relaxation began in space group R32 with 20 atoms in the primitive cell, and didn't keep that symmetry.", "The magnetic order is undecided, since the lowest states are too close to rank with confidence."]}, "run_times": {"this_property": ["r²SCAN single point, 10 runs (40 atoms, spin-polarised): from 60 s (48 k-points) to 4.8 min (60 k-points) on 16 vCPUs, summing to 19 min.", "UppASD, classical Heisenberg Monte Carlo temperature scan with the model's ground state and spin waves (1 spin and 7 couplings per cell, supercells of some thousands of spins): 15 s on 16 vCPUs (Intel Xeon).", "Together these used 5.2 vCPU-hours."]}}